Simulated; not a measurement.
{"formula": "NbP", "space_group": "I4_1md", "property": "dilute substitutional solute", "of": {"solute": "Cu"}, "method": {"name": "r²SCAN supercell, relaxed in a fixed cell and corrected for its strain", "program": "dft", "known_error": "In pure non-magnetic metals, plain r²SCAN missed 22 measured heats of solution by 0.13 eV on average and up to 0.5, 32 changes of volume by 0.6 Å³ and up to 3.8, with transition metals' the worst, and 18 bindings with a vacancy by 0.07 eV and up to 0.2, and all three heats at saturation were 0.3 to 0.7 eV too high; no compound was checked."}, "notes": ["One atom of Cu took the place of one of Nb or P in a supercell of 48 atoms that repeats every 9.4 Å, and the atoms were relaxed in the fixed cell. Each of two unlike sites was calculated.", "No site between the atoms was calculated. Each relaxation kept its starting symmetry, so a lower form with less would have been missed. Zero-point motion and the entropy of vibrations are left out."], "caution": "Some of these results are doubtful; see the notes after them.", "structure": {"cell": {"a": 3.34, "c": 11.449}, "sites": [["Nb", "4a", 0, 0, 0], ["P", "4a", 0, 0, 0.4171]], "relaxed_in": "r²SCAN", "starting_structure": "a calculated one from the Materials Project"}, "values": {"replaces": "Nb", "heat_of_solution_from_its_element_eV": 2.0, "chemical_potential_of_the_replaced_atom_for_that_heat_from_its_element_eV": -2.11, "heat_of_solution_at_saturation_eV": 2.19, "change_of_volume_Å3_per_solute_atom": -0.6}, "ground_state": {"method": "r²SCAN", "program": "dft", "energy_above_hull_meV_per_atom": 0, "magnetic_order": "none"}, "notes_on_the_results": {"notes": ["Its heat of solution on Nb is 2.00 eV, counted from fcc Cu (space group Fm-3m). That is for the growth of the host that favours the solute most, with a chemical potential, counted from the element at 0 K, of −2.11 eV for Nb, in equilibrium with solid NbP₂ from the Materials Project. It would be 2.66 eV on P, in the growth that favours each. At saturation the heat on Nb is 2.19 eV, with chemical potentials, counted from the elements at 0 K, of −0.08 eV for Cu and −2.00 eV for Nb, in equilibrium with solid Cu₂P from Alexandria and solid CuP₂ from the Materials Project. The higher that is, the less dissolves.", "Relaxing moves the nearest atoms: 6 P by 0.01 Å outwards on average. By the cell's stress and the host's bulk modulus, each atom of Cu would shrink the crystal by 0.6 Å³, or 4% of a mean atom's volume. The Cu has next to no moment.", "Only the neutral solute was calculated. The host's bands only touch or overlap slightly, so the real crystal may have a gap, and a charged solute may then cost less.", "The remaining notes are on the crystal's structure and ground state.", "The ground state's bands, in r²SCAN, touch or overlap only slightly, and that functional can close a real gap."]}, "run_times": {"this_property": ["Choice of a supercell: 3 s on 16 vCPUs (AMD EPYC).", "r²SCAN single point, 7 runs: from 11 s (4 atoms, 2,304 k-points) to 1.9 min (48 atoms, 192 k-points) on 16 vCPUs (AMD EPYC), summing to 5.5 min.", "r²SCAN relaxation in a fixed cell, 4 runs (48 atoms, 3×3×3 k-mesh): from 29 s (5 steps) to 42 s (6 steps) on 16 vCPUs, summing to 2.3 min.", "Together these used 2.1 vCPU-hours.", "Its runs, timed or not, include those on the perfect crystal, but not any shared ones behind its elements' energies and its competing phases."]}}